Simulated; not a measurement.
{"formula": "Cu2ZnSnS4", "space_group": "Pmn2_1", "property": "point defect", "of": {"defect": "Sb on Sn's site"}, "method": {"name": "r²SCAN supercell at one k-point, searched from several starting structures in PBEsol, corrected for its size, and set against HSE06's band edges", "program": "VASP 6.6.1, with our DFT code for the band edges and the permittivity, and pydefect 0.10.1 for the correction", "known_error": "Twenty donors' levels were 0.15 eV from measured ones on average, but the seven deeper than 0.1 eV were 0.4 off and the worst 1.4; formation energies were 0.5 eV off for Schottky and Frenkel pairs, nearly all in halides, and a like calculation of neutral oxygen vacancies was 0.8 eV off."}, "notes": ["Charges from +1 to −1 were calculated, in a supercell of 64 atoms whose images lie 11.9 Å apart. There, at one mean-value k-point, away from Γ, VASP relaxed nine defect structures with PBEsol, and then, with r²SCAN, the best at each charge that the defect held. A relaxation stops, often at its first step in the second functional, once it is predicted to gain under 4 meV more in the first or 8 meV in the second, and that gain is counted. One that runs out of steps may have up to 50 meV left. The size correction (after Kumagai and Oba) uses a static permittivity of 9.9 to 11.2 by axis, from our DFT code's perturbation theory with r²SCAN. That functional gives this crystal a direct gap of only 0.39 eV, so the permittivity is a rough one, from a coarse k-mesh that avoids the points of high symmetry.", "The remaining notes are on the crystal's structure and ground state.", "A real form can lie above another if it is made at high pressure or temperature. DFT can also misrank two forms, as r²SCAN puts rutile above anatase, and hcp Co above bcc.", "r²SCAN puts Cu's and Ag's filled d levels too high, so such a compound's gap is typically 0.6 to 1.1 eV too narrow, and can close."], "caution": "Some of these results are doubtful; see the notes after them.", "values": {"host_band_gap_eV": 1.22, "stable_charges": [1, 0, -1], "transition_levels": [{"charges": "+1/0", "above_valence_band_eV": 0.53, "below_conduction_band_eV": 0.7}, {"charges": "0/-1", "above_valence_band_eV": 0.68, "below_conduction_band_eV": 0.55}], "formation_energy_with_fermi_level_at_valence_band_top_eV": {"+1": 0.41, "0": 0.94, "-1": 1.62}, "formation_energy_with_fermi_level_in_mid_gap_eV": 0.94, "growth_for_these_energies": {"favours_the_defect": "most", "chemical_potentials_from_elements_at_0_K_eV": {"Sb": 0.0, "Sn": -0.47}, "in_equilibrium_with": ["the phases into which the crystal would decompose, in its place", "elemental Sb", "solid ZnS from the Materials Project", "solid Cu₃SnS₄ from Alexandria", "solid Sb₂S₃ from the Materials Project"]}, "unpaired_electrons": {"+1": 0, "0": 1, "-1": 0}}, "structure": {"cell": {"a": 7.607, "b": 6.615, "c": 6.304}, "sites": [["Cu", "4b", 0.2508, 0.1683, 0], ["Zn", "2a", 0, 0.3341, 0.4953], ["Sn", "2a", 0, 0.664, 0.9957], ["S", "2a", 0, 0.3177, 0.867], ["S", "2a", 0, 0.671, 0.383], ["S", "4b", 0.2432, 0.1554, 0.3628]], "relaxed_in": "r²SCAN", "starting_structure": "a calculated one from the Materials Project"}, "ground_state": {"method": "r²SCAN", "program": "our DFT code", "energy_above_hull_meV_per_atom": 10, "magnetic_order": "none"}, "notes_on_the_results": {"notes": ["Aligned by the mean electrostatic potential, HSE06's valence-band top lies 0.68 eV below r²SCAN's, and its conduction-band bottom 0.13 eV above r²SCAN's, whose gap is 0.41 eV with the supercell's settings. These values leave out spin–orbit coupling, which hardly changes the ground state's gap. Unless it is said below, a deep level stays put while those edges move, so its depth changes by that edge's shift.", "At a charge of +1, it has 4 S at 2.43 to 2.46 Å, where Sn had 4 S at 2.44 Å. At a charge of 0, with one unpaired electron and 68% of the atoms' spin on four S and one Sb, it has 4 S at 2.51 to 2.55 Å, where Sn had 4 S at 2.44 Å. At a charge of −1, it has 3 S at 2.50 to 2.53 Å, where Sn had 4 S at 2.44 Å (of which 1 S is now 3.08 Å away), and one S atom has moved 0.8 Å away from the defect's site.", "These energies put the crystal 10 meV per atom above its competing phases of other formulas, which is within the functional's error, so it is taken as level with them, which narrows the chemical potentials' range or fixes them.", "The following capture's numbers are only for information, and aren't settled, since its level may in truth be shallow. At a charge of −1 the defect can capture a hole from the valence-band top, which frees 0.68 eV. Its luminescence isn't settled, since with the atoms held the charge of 0 didn't stay on the defect, so these numbers are only for information. The atoms then move, by 7.3 amu^½ Å in mass-weighted distance, and give 0.02 eV to phonons, so the emission peaks at 0.65 eV. They relax too little within the cell for the phonons' energy to be told from noise, but by a classical estimate the band is 0.08 eV wide at half its height at 300 K. The two states' parabolas cross 4.7 eV up, which is the classical barrier to capture without light. Any error in HSE06's gap passes into these energies.", "Not every starting structure settled in the search for a distortion that traps an electron at a charge of +1, so a lower state at a charge of 0 may have been missed.", "The level (+1/0) lies inside r²SCAN's own valence band, and would leave the gap if it moved with that edge to HSE06's. The depth of the level (0/−1) is nearly all the valence-band top's move to HSE06's and the size correction, so it may in truth be shallow. The charge 0 is stable by only 0.08 eV, which is within this method's error, so it may not be stable at all. Only the nearest neighbours are listed, so longer bonds may be left out.", "The remaining notes are on the crystal's structure and ground state.", "Another structure of this formula, a measured one (COD 4328658) in space group I-4, lies 8 meV per atom below the crystal."]}, "run_times": {"this_property": ["Our DFT code, r²SCAN single point (16 atoms, 36 k-points): 27 s on 4 vCPUs (Intel Xeon).", "Our DFT code, HSE06 single point (16 atoms, 54 k-points): 2.9 min on 16 vCPUs (AMD EPYC).", "Our DFT code, r²SCAN single point with band energies (16 atoms, 64 k-points, bands at 4 k-points): 48 s on 4 vCPUs (Intel Xeon).", "Our DFT code, r²SCAN DFPT permittivity and Born charges with their ground state (16 atoms, 36 k-points): 5.3 min on 16 vCPUs (AMD EPYC).", "Our DFT code, r²SCAN DFPT Γ-point phonons with their ground state (16 atoms, 36 k-points): 75 min on 16 vCPUs (AMD EPYC).", "pydefect, finite-size charge corrections, 9 runs: 2 to 3 s each on 4 vCPUs, summing to 22 s.", "Its runs, timed or not, include those on the perfect crystal, and any on an element, but not those behind its hull of competing phases."]}}